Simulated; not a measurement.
{"formula": "Pd2In2Sn", "space_group": "Pmmn", "property": "relaxed structure and formation energy", "method": {"name": "r²SCAN", "program": "dft", "known_error": "On alloys and other crystals with few anions or none in our tests, it missed measured formation enthalpies by 0.05 eV per atom and volumes by 1.5% on average. Its competing phases and elements may have used any of our builds. Put on one zero, their energies agreed within 0.13 meV per atom in nine of ten, but about one magnetic run in fifty ended in another state."}, "notes": ["A learned potential took the relaxation's first steps, and DFT finished it. No distortion of lower symmetry was looked for, except any that an order of spins or orbitals brings, so the crystal may be unstable against one.", "The values with spin–orbit coupling rest on a further run, with no atom moved. All the others leave it out.", "The hull is built from a list of measured and predicted phases of these elements, in the same method. Most of those were relaxed by a learned potential and then loosely by DFT, which in a few left the potential's cell as it was.", "In our tests the cohesive energies of 22 transition metals missed by 0.4 eV per atom on average, and a compound carries its elements' errors in proportion.", "The states at the Fermi level are averaged over about 0.1 eV.", "A label such as Pd1 counts that element's sites, in the structure's order.", "The formation energy is relative to fcc Pd (ferromagnetic in r²SCAN, unlike the real metal; the moments lower that metal by about 10 meV per Pd atom), tetragonal In and grey Sn.", "Our list of phases has no other structure of this formula, so none was compared.", "r²SCAN puts grey tin, the reference for Sn, about 0.1 eV per atom too far below white tin, the metal (against the real difference in Mehl et al., arXiv:2010.07168). So a metal's formation energy can be about 0.1 eV too high for each Sn atom, as our fit to measured intermetallics also finds, with a wide scatter. That changes its energy above the hull only where elemental Sn is a competing phase."], "values": {"formation_energy_eV_per_atom": -0.46, "energy_above_hull_meV_per_atom": 50, "cohesive_energy_eV_per_atom": 3.71, "band_gap_eV": 0.0, "states_at_fermi_level_per_eV_per_atom": 0.28, "unenhanced_sommerfeld_coefficient_mJ_per_K2_per_mol_of_atoms": 0.66, "density_g_per_cm3": 9.16, "volume_Å3_per_atom": 20.35, "magnetic_order": "none", "formation_energy_with_spin_orbit_eV_per_atom": -0.456, "band_gap_with_spin_orbit_eV": 0.0, "states_at_fermi_level_with_spin_orbit_per_eV_per_atom": 0.28, "dimensions_of_bonding": 3, "is_polar": false, "nearest_neighbours_Å": {"Pd–In": 2.76, "Pd–Sn": 2.77}, "neighbours": {"Pd1": "4 Sn (2 at 2.83 and 2 at 2.84 Å), 4 In (2 at 2.84 and 2 at 2.87 Å) and 5 Pd (4 at 3.24 and 1 at 3.25 Å)", "Pd2": "6 In (2 at 2.76, 2 at 2.79 and 2 at 2.81 Å), 2 Sn at 2.77 Å and 1 Pd at 3.25 Å", "In1": "4 Pd (2 at 2.79 and 2 at 2.81 Å), 5 In (1 at 3.13 and 4 at 3.24 Å) and 1 Sn at 3.19 Å", "In2": "6 Pd (2 at 2.76, 2 at 2.84 and 2 at 2.87 Å), 1 In at 3.13 Å and 4 Sn at 3.24 Å", "Sn": "6 Pd (2 at 2.77, 2 at 2.83 and 2 at 2.84 Å) and 5 In (1 at 3.19 and 4 at 3.24 Å)"}, "lowest_mixture_of_other_formulas": [{"formula": "Pd2In3", "space_group": "P-3m1", "share_of_atoms": 0.5, "formation_energy_eV_per_atom": -0.556, "structure_is_from": "the Materials Project"}, {"formula": "PdInSn", "space_group": "F-43m", "share_of_atoms": 0.3, "formation_energy_eV_per_atom": -0.438, "structure_is_from": "Alexandria"}, {"formula": "PdSn", "space_group": "Pnma", "share_of_atoms": 0.2, "formation_energy_eV_per_atom": -0.503, "structure_is_from": "the Materials Project"}], "energy_above_that_mixture_meV_per_atom": 50}, "structure": {"origin_choice": 2, "cell": {"a": 4.568, "b": 4.59, "c": 9.704}, "sites": [["Pd", "2a", 0.25, 0.25, 0.0018], ["Pd", "2a", 0.25, 0.25, 0.6664], ["In", "2b", 0.25, 0.75, 0.502], ["In", "2b", 0.25, 0.75, 0.8243], ["Sn", "2b", 0.25, 0.75, 0.1729]], "relaxed_in": "r²SCAN", "before_relaxation": {"source": "a calculated one from the Alexandria database", "space_group": "Pmmn", "origin_choice": 2, "cell": {"a": 4.607, "b": 4.628, "c": 9.828}, "sites": [["Pd", "2a", 0.25, 0.25, 0.0002], ["Pd", "2a", 0.25, 0.25, 0.6664], ["In", "2b", 0.25, 0.75, 0.5024], ["In", "2b", 0.25, 0.75, 0.824], ["Sn", "2b", 0.25, 0.75, 0.1731]]}}, "notes_on_the_results": {"notes": ["The relaxed crystal is itself among the listed phases, one from Alexandria.", "No lower state came from starting with parallel spins."]}, "run_times": {"relaxation_and_ground_state": ["The learned potential PET-MAD, first guess at the structure, which DFT may not use (10 atoms): 12 s on 4 vCPUs (AMD EPYC).", "r²SCAN single point, 5 runs (10 atoms): from 12 s (168 k-points, light settings) to 28 s (448 k-points) on 4 vCPUs (AMD EPYC), summing to 90 s.", "r²SCAN relaxation, 2 runs (10 atoms, 5 steps): 12 s (196 k-points) and 17 s (448 k-points) on 16 vCPUs (AMD EPYC).", "r²SCAN single point with band energies (10 atoms, 216 k-points, bands at 203 k-points): 20 s on 16 vCPUs (AMD EPYC).", "r²SCAN single point with density of states (10 atoms, 147 k-points, 1,176-point k-mesh for the density of states): 11 s on 16 vCPUs (AMD EPYC).", "r²SCAN+SOC single point with density of states (10 atoms, 147 k-points, 1,176-point k-mesh for the density of states): 45 s on 16 vCPUs (AMD EPYC).", "Together these used 35 vCPU-minutes."]}}